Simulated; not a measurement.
{"material": "amorphous SiO₂/largely crystalline HfO₂ with an oxide layer of 75% Ta and 25% Y", "family": "dipole layers between amorphous silica and largely crystalline hafnia", "design": {"dopant": "Ta", "codopant": "Y", "share": 25}, "added_cations_1e14_per_cm2": {"Ta": 5.44, "Y": 1.81}, "method": "Learned potentials made this structure. NEP89 quenched the two films, and PET-MAD relaxed them, and then, with every mass set to 25 u, melted the middle of the stack at 5000 K, held it at 3200 K for 4.5 ps, cooled it to 1400 K in 9 ps and then to 100 K, and relaxed it. r²SCAN at 500 eV (PAW, Γ point, dipole correction) then relaxed it for up to 12 steps, towards 0.12 eV/Å. Atoms tagged 0 stayed where the potentials put them, and those tagged 2 moved as one body. The undoped stacks' and crystalline oxides' values were calculated beforehand in the DFT code, with the same PAW files. A threshold shift is the vacuum step of a blank, which is the same stack with a layer of HfO₂, less this stack's.", "check_against_measurements": "This method missed its check: for six elements, differences between mean shifts were 0.32 V off, where 0.25 was allowed and predicting no change gives 0.44. That supports a large change's direction, and not its size. The other quantities are unchecked. Measured with Y alone, in other stacks: −0.14 V for 0.1 nm of its oxide, and −0.22 V for 0.7 nm (Zheng et al., IEEE Transactions on Electron Devices, 2022).", "limits": "There is no silicon channel, gate metal or fixed charge, and the layer was put at the interface by hand. The potentials have no explicit long-range electrostatics. PET-MAD's energies favour large dipoles more than r²SCAN's do, so it probably exaggerates differences between layers. The slab's free faces can set its gap. The melt's height is fixed by an assumed volume for each oxide, which the added thickness mostly repeats.", "note": "This is one small glass. Its step scatters from glass to glass by 0.6 to 1.2 V, depending on the layer, so only the mean of many is a prediction. A state's shares are as the DFT code divides it among the atoms, and another division would give other shares.", "zero_of_the_shifts": "The blank only adds HfO₂ to HfO₂, which should shift nothing, yet its vacuum step lies 0.26 ± 0.05 V from that of the stack with no layer, for an unknown cause. So the zero of these shifts is unsure by about that much, and those from the blank were mostly more negative than the measured ones. This layer's mean shift is negative from the blank and positive from the stack with no layer, so the calculation doesn't show which way it moves a threshold.", "threshold_shift_of_all_cells_V": {"mean": -0.207, "standard_error": 0.069, "cells": 126, "mean_from_the_stack_with_no_layer": 0.056}, "r2SCAN": {"vacuum_step_hafnia_less_silica_eV": 0.008, "slab_gap_eV": 3.354, "highest_filled_state_shares": {"Si": 0.0, "O": 0.95, "Hf": 0.05, "Ta": 0.0, "Y": 0.0}, "lowest_empty_state_shares": {"Si": 0.01, "O": 0.35, "Hf": 0.06, "Ta": 0.57, "Y": 0.01}, "threshold_shift_V": -0.859, "largest_force_left_eV_per_angstrom": 0.09, "dopants": {"Ta": {"effective_coordination_number": 4.49, "oxygen_bond_angstrom": 1.892, "share_of_its_oxygens_on_Si": 0.32, "share_of_its_oxygens_on_Hf": 0.4}, "Y": {"effective_coordination_number": 4.9, "oxygen_bond_angstrom": 2.212, "share_of_its_oxygens_on_Si": 0.27, "share_of_its_oxygens_on_Hf": 0.55}}, "Si_O_Si_bridges": 43, "oxygens_on_one_Si": 10, "O_O_bonds": 0}, "structure_from_the_learned_potentials": {"cell_angstrom": [10.5, 10.5, 30.0], "elements": "Si O Si O O O O O O Si O O O O Si Si O Si O Si O O O O Si O Si Si O O Si O O Si Si Si O O O Si O Si O O O Si Si Si Si O O O O O O O O O O O Si Si O O Si O O Si O O O O O O O Hf Hf O O Hf O O O Hf O O Hf O Hf O O Hf O Hf O O Hf Hf O O Hf O O Hf O O O O Hf Hf Hf O O O O O Hf O Hf O O O O O O O O Hf Hf O O O Hf Hf Hf O O O O O O Hf Hf O O O O O O O Ta Y O Y O O O Ta Ta O Ta Ta O O Ta O O O O O", "tags": "00010100001101010001111001111001111101100101001000011001000111011110001111212111112121212121211111221211212122221112212222211211122122121222122211111111111111111111111111", "positions_angstrom": [[9.522, 5.212, 6.586], [1.116, 10.161, 7.797], [8.882, 2.516, 6.58], [1.361, 10.237, 13.924], [2.77, 6.05, 5.754], [8.841, 4.087, 10.425], [8.828, 3.955, 5.803], [6.67, 3.954, 9.152], [2.35, 8.626, 5.872], [1.227, 9.735, 6.207], [0.802, 7.86, 12.792], [8.716, 8.068, 12.477], [7.623, 1.512, 6.312], [4.247, 8.409, 10.106], [9.323, 7.994, 6.526], [3.352, 4.455, 9.327], [2.025, 3.406, 5.492], [4.542, 7.228, 9.037], [2.175, 1.933, 7.542], [1.95, 8.94, 13.136], [8.777, 1.386, 10.529], [0.908, 1.801, 9.793], [3.064, 8.271, 14.073], [5.944, 7.46, 8.218], [6.15, 8.318, 6.838], [2.638, 9.514, 11.811], [9.987, 7.138, 12.174], [0.013, 8.155, 9.504], [2.872, 0.153, 9.5], [8.635, 5.38, 7.954], [1.447, 2.0, 6.085], [7.374, 9.626, 10.741], [6.015, 2.246, 11.135], [7.309, 8.798, 12.123], [2.909, 3.04, 13.358], [1.401, 2.869, 10.917], [1.71, 0.561, 5.364], [4.212, 3.124, 9.573], [6.185, 7.585, 12.044], [3.375, 7.465, 6.322], [9.518, 6.581, 5.744], [9.062, 2.759, 11.351], [7.717, 8.217, 6.418], [4.252, 5.77, 9.713], [3.365, 7.484, 7.948], [2.111, 4.739, 6.468], [2.008, 0.597, 15.117], [8.258, 4.146, 8.929], [6.875, 0.624, 7.479], [3.033, 4.495, 7.763], [9.944, 7.774, 8.032], [0.209, 8.605, 18.447], [0.085, 3.026, 11.85], [5.924, 9.937, 6.931], [8.842, 2.826, 8.177], [9.884, 9.574, 9.998], [4.935, 7.755, 5.867], [0.576, 4.932, 6.966], [10.242, 9.147, 5.838], [1.608, 8.292, 9.724], [8.516, 10.425, 9.898], [5.749, 2.677, 9.583], [5.98, 1.523, 8.471], [10.075, 6.984, 10.561], [2.842, 9.215, 10.246], [1.996, 4.227, 10.224], [7.019, 9.711, 13.402], [1.67, 0.915, 8.694], [10.326, 1.927, 6.208], [8.086, 10.448, 8.324], [2.479, 2.313, 11.978], [7.085, 9.551, 18.757], [10.048, 3.127, 20.073], [0.167, 5.946, 15.774], [1.402, 4.689, 24.631], [8.52, 7.994, 18.496], [8.407, 6.134, 23.101], [8.089, 2.36, 18.307], [8.25, 0.741, 20.93], [0.936, 6.633, 17.608], [8.497, 0.412, 15.463], [0.117, 0.632, 18.748], [6.65, 2.298, 22.625], [10.453, 9.8, 20.48], [1.395, 2.246, 24.569], [1.545, 8.797, 20.765], [3.151, 3.541, 24.208], [7.031, 6.801, 18.898], [6.652, 3.548, 24.212], [1.189, 0.922, 21.04], [4.905, 9.94, 24.628], [3.161, 7.672, 20.403], [10.149, 7.541, 22.61], [1.303, 2.215, 19.612], [6.99, 7.374, 14.744], [1.313, 6.009, 21.007], [6.791, 9.538, 20.765], [4.526, 1.896, 19.585], [6.655, 10.268, 22.815], [8.408, 9.946, 24.626], [1.694, 9.994, 17.754], [3.155, 5.012, 22.816], [9.719, 6.275, 18.667], [8.012, 2.646, 20.179], [10.152, 10.267, 22.804], [4.896, 5.194, 18.454], [3.15, 2.291, 22.62], [3.064, 3.386, 19.768], [4.905, 0.883, 23.106], [10.155, 8.795, 24.194], [1.403, 0.88, 23.093], [10.144, 2.295, 22.614], [4.393, 3.569, 13.131], [3.223, 9.079, 18.692], [8.703, 8.678, 20.497], [8.403, 2.253, 24.577], [4.905, 6.131, 23.104], [1.114, 4.458, 18.448], [3.156, 8.794, 24.198], [6.665, 7.546, 22.619], [3.158, 7.54, 22.615], [3.157, 10.264, 22.807], [4.899, 4.692, 24.636], [3.805, 3.139, 17.125], [4.739, 6.185, 21.0], [1.404, 7.498, 24.563], [8.207, 4.85, 20.646], [10.275, 5.109, 20.199], [6.195, 5.383, 19.957], [8.415, 7.502, 24.576], [6.654, 5.019, 22.822], [5.231, 0.652, 20.923], [8.403, 0.887, 23.099], [1.404, 6.126, 23.097], [5.162, 9.237, 18.097], [4.898, 2.249, 24.582], [2.661, 1.109, 18.658], [4.91, 7.499, 24.574], [8.404, 4.696, 24.633], [10.154, 5.013, 22.812], [5.125, 8.59, 20.135], [6.66, 8.796, 24.204], [10.15, 3.542, 24.204], [1.406, 9.94, 24.618], [6.777, 4.781, 13.279], [2.65, 5.641, 16.466], [3.136, 10.413, 16.076], [4.408, 6.144, 14.391], [0.89, 0.895, 16.232], [8.163, 2.706, 12.666], [6.023, 6.45, 13.567], [4.772, 1.472, 16.071], [9.823, 5.715, 12.957], [9.408, 1.782, 16.74], [2.588, 6.538, 18.827], [6.095, 1.924, 14.398], [1.844, 4.176, 13.858], [3.196, 4.575, 18.142], [6.272, 2.944, 12.923], [9.731, 3.37, 15.19], [0.107, 4.746, 14.413], [3.358, 7.24, 15.683], [4.711, 7.741, 16.764], [1.811, 8.147, 16.485], [7.471, 9.411, 15.294], [2.886, 1.875, 14.534], [6.036, 3.263, 19.919], [8.465, 8.405, 16.564], [5.927, 9.927, 16.136], [5.188, 0.794, 18.106]]}, "structure_after_r2SCAN": {"cell_angstrom": [10.5, 10.5, 30.0], "elements": "Si O Si O O O O O O Si O O O O Si Si O Si O Si O O O O Si O Si Si O O Si O O Si Si Si O O O Si O Si O O O Si Si Si Si O O O O O O O O O O O Si Si O O Si O O Si O O O O O O O Hf Hf O O Hf O O O Hf O O Hf O Hf O O Hf O Hf O O Hf Hf O O Hf O O Hf O O O O Hf Hf Hf O O O O O Hf O Hf O O O O O O O O Hf Hf O O O Hf Hf Hf O O O O O O Hf Hf O O O O O O O Ta Y O Y O O O Ta Ta O Ta Ta O O Ta O O O O O", "tags": "00010100001101010001111001111001111101100101001000011001000111011110001111212111112121212121211111221211212122221112212222211211122122121222122211111111111111111111111111", "positions_angstrom": [[9.522, 5.212, 6.586], [1.116, 10.161, 7.797], [8.882, 2.516, 6.58], [1.455, 10.345, 13.938], [2.77, 6.05, 5.754], [8.856, 4.094, 10.418], [8.828, 3.955, 5.803], [6.67, 3.954, 9.152], [2.35, 8.626, 5.872], [1.227, 9.735, 6.207], [0.796, 7.988, 12.805], [8.72, 8.096, 12.465], [7.623, 1.512, 6.312], [4.254, 8.413, 10.096], [9.323, 7.994, 6.526], [3.361, 4.453, 9.326], [2.025, 3.406, 5.492], [4.542, 7.228, 9.037], [2.175, 1.933, 7.542], [1.987, 9.022, 13.155], [8.809, 1.405, 10.518], [0.946, 1.803, 9.809], [3.08, 8.317, 14.083], [5.944, 7.46, 8.218], [6.15, 8.318, 6.838], [2.663, 9.55, 11.802], [10.019, 7.199, 12.197], [0.022, 8.165, 9.508], [2.892, 0.154, 9.473], [8.635, 5.38, 7.954], [1.447, 2.0, 6.085], [7.384, 9.673, 10.768], [6.041, 2.283, 11.144], [7.328, 8.877, 12.176], [2.968, 3.136, 13.355], [1.431, 2.882, 10.929], [1.71, 0.561, 5.364], [4.217, 3.121, 9.559], [6.168, 7.702, 12.141], [3.375, 7.465, 6.322], [9.518, 6.581, 5.744], [9.088, 2.773, 11.355], [7.717, 8.217, 6.418], [4.258, 5.771, 9.706], [3.365, 7.484, 7.948], [2.111, 4.739, 6.468], [2.096, 0.707, 15.134], [8.258, 4.146, 8.929], [6.875, 0.624, 7.479], [3.033, 4.495, 7.763], [9.944, 7.774, 8.032], [0.302, 8.798, 18.494], [0.11, 3.038, 11.841], [5.924, 9.937, 6.931], [8.842, 2.826, 8.177], [9.894, 9.589, 9.984], [4.935, 7.755, 5.867], [0.576, 4.932, 6.966], [10.242, 9.147, 5.838], [1.619, 8.31, 9.713], [8.525, 10.442, 9.904], [5.756, 2.676, 9.596], [5.98, 1.523, 8.471], [10.111, 7.005, 10.583], [2.854, 9.229, 10.244], [2.004, 4.243, 10.218], [7.13, 9.835, 13.444], [1.67, 0.915, 8.694], [10.326, 1.927, 6.208], [8.086, 10.448, 8.324], [2.518, 2.371, 11.998], [7.192, 9.729, 18.843], [10.173, 3.332, 20.148], [0.303, 6.101, 15.815], [1.512, 4.907, 24.692], [8.627, 8.182, 18.587], [8.517, 6.352, 23.162], [8.221, 2.552, 18.375], [8.376, 0.947, 20.992], [1.037, 6.797, 17.687], [8.584, 0.565, 15.505], [0.229, 0.837, 18.792], [6.76, 2.517, 22.686], [10.546, 10.022, 20.57], [1.505, 2.464, 24.629], [1.644, 9.02, 20.805], [3.261, 3.76, 24.268], [7.131, 6.997, 18.986], [6.762, 3.767, 24.272], [1.291, 1.142, 21.097], [5.015, 10.158, 24.688], [3.244, 7.851, 20.471], [10.259, 7.759, 22.671], [1.411, 2.406, 19.657], [7.104, 7.498, 14.79], [1.454, 6.232, 21.059], [6.883, 9.708, 20.859], [4.656, 2.067, 19.632], [6.765, 10.486, 22.875], [8.518, 10.164, 24.686], [1.804, 10.162, 17.822], [3.265, 5.231, 22.876], [9.84, 6.47, 18.777], [8.147, 2.845, 20.248], [10.262, 10.486, 22.865], [5.016, 5.37, 18.517], [3.26, 2.51, 22.68], [3.189, 3.554, 19.823], [5.015, 1.101, 23.166], [10.265, 9.013, 24.254], [1.513, 1.098, 23.154], [10.254, 2.513, 22.674], [4.441, 3.684, 13.085], [3.34, 9.246, 18.733], [8.812, 8.877, 20.568], [8.513, 2.471, 24.638], [5.015, 6.349, 23.165], [1.23, 4.658, 18.526], [3.266, 9.012, 24.258], [6.775, 7.765, 22.68], [3.268, 7.758, 22.676], [3.267, 10.482, 22.868], [5.009, 4.91, 24.696], [3.927, 3.313, 17.187], [4.835, 6.37, 21.051], [1.514, 7.716, 24.624], [8.316, 5.046, 20.717], [10.385, 5.312, 20.313], [6.294, 5.561, 20.032], [8.525, 7.721, 24.637], [6.764, 5.237, 22.883], [5.346, 0.841, 20.975], [8.513, 1.105, 23.16], [1.514, 6.344, 23.158], [5.28, 9.38, 18.169], [5.008, 2.467, 24.642], [2.77, 1.281, 18.708], [5.02, 7.717, 24.635], [8.514, 4.915, 24.693], [10.264, 5.231, 22.872], [5.222, 8.777, 20.221], [6.77, 9.014, 24.264], [10.26, 3.761, 24.264], [1.516, 10.158, 24.679], [6.848, 4.844, 13.299], [2.755, 5.78, 16.525], [3.232, 10.544, 16.097], [4.522, 6.265, 14.479], [0.979, 1.007, 16.249], [8.202, 2.72, 12.675], [6.127, 6.534, 13.649], [4.838, 1.615, 16.142], [9.888, 5.788, 12.998], [9.506, 1.912, 16.819], [2.71, 6.721, 18.861], [6.133, 2.041, 14.43], [1.913, 4.284, 13.845], [3.315, 4.745, 18.221], [6.317, 3.025, 12.938], [9.844, 3.511, 15.262], [0.208, 4.88, 14.476], [3.442, 7.377, 15.748], [4.802, 7.906, 16.806], [1.918, 8.303, 16.554], [7.571, 9.551, 15.353], [2.957, 1.996, 14.55], [6.16, 3.434, 19.976], [8.546, 8.555, 16.635], [6.032, 10.07, 16.189], [5.285, 0.934, 18.159]]}, "run_times": ["melt and quench of 2 cells with the learned potential PET-MAD, 64 runs (170 atoms): 2,291 to 6,774 s each on 4 vCPUs (AMD EPYC, Intel Xeon).", "r²SCAN relaxation, 128 runs (170 atoms): 118 to 1,296 s each on 16 vCPUs (AMD EPYC, Intel Xeon).", "HSE06 single point, 4 runs (170 atoms): 442 to 1,157 s each on 16 vCPUs (AMD EPYC)."]}